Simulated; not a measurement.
{"formula": "Sr2FeRuO6", "space_group": "Fm-3m", "property": "effective masses", "method": {"name": "r²SCAN+U without spin–orbit coupling or phonons, as the bare bands' conductivity masses, averaged over each edge's carriers at 300 K", "program": "The DFT code and BoltzTraP2 26.3.1", "known_error": "We have no test on magnets, whose masses depend strongly on the functional and the U."}, "notes": ["The distance to the next band is the least at one k-point, among the states within 0.1 eV of the edge.", "The masses are averaged over magnetic domains.", "The moments are held in their order, which a real crystal may have lost at 300 K. Another order, even of nearly the same energy, can halve or double a heavy mass.", "These masses can depend strongly on the U, and with the same U two codes differed by a quarter in one of our tests. Real carriers in such a crystal may hop as small polarons, which are left out.", "The remaining notes are on the crystal's structure and ground state.", "r²SCAN+U can choose the wrong magnetic order, or give one to a crystal that really has none."], "caution": "Some of these results are doubtful; see the notes after them.", "structure": {"cell": {"a": 7.853}, "sites": [["Sr", "8c", 0.25, 0.25, 0.25], ["Fe", "4a", 0, 0, 0], ["Ru", "4b", 0.5, 0.5, 0.5], ["O", "24e", 0.253, 0, 0]], "relaxed_in": "r²SCAN+U (U = 2.5 eV on Fe)", "starting_structure": "a calculated one from the Materials Project"}, "values": {"electron_mass_mₑ": 2.2, "electron_density_of_states_mass_mₑ": 4.8, "effective_density_of_conduction_states_at_300_K_per_cm3": 2.7e+20, "distance_to_the_next_conduction_band_of_its_spin_eV": 0.07, "hole_mass_mₑ": 2.3, "hole_density_of_states_mass_mₑ": 6.8, "effective_density_of_valence_states_at_300_K_per_cm3": 4.5e+20, "distance_to_the_next_valence_band_of_its_spin_eV": 0.02}, "ground_state": {"method": "r²SCAN+U", "program": "dft", "energy_above_hull_meV_per_atom": 0, "magnetic_order": "antiferromagnetic"}, "notes_on_the_results": {"notes": ["The gap of these bands, 1.09 eV, is well under HSE06's, 2.31, but HSE06 can overstate the gaps of such compounds, so either may be the nearer.", "The magnetic cell is twice as large as the crystal's primitive cell. That folds the bands, so the next band can be the same one, brought from another wavevector.", "The remaining notes are on the crystal's structure and ground state.", "In its magnetic order, a distortion shifts atoms by up to 0.03 Å, which is averaged out in the structure that is given.", "The crystal has moments on Ru, which has no U, and in our tests on such compounds the gap in r²SCAN+U was typically a third of HSE06's.", "The ground state leaves out spin–orbit coupling, which is strong on Ru, and can change or remove the moments, and with them the order and any gap."]}, "run_times": {"this_property": ["r²SCAN+U single point with band energies, 6 runs (20 atoms, 196 k-points, spin-polarised): from 24 s (bands at 35 k-points) to 1.9 min (bands at 320 k-points) on 16 vCPUs (AMD EPYC), summing to 7.3 min.", "BoltzTraP2, band interpolation and Boltzmann transport (20 atoms, 12 bands, 588 irreducible k-points): 22 s on 4 vCPUs (AMD EPYC).", "Together these used 2.0 vCPU-hours."]}}